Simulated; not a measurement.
{"formula": "KCuPaSe3", "space_group": "Cmcm", "property": "magnetic ground state among collinear orders", "method": {"name": "r²SCAN+rVV10", "program": "dft", "known_error": "On compounds of Ce, Yb and the actinides in our tests, it told rightly whether a magnet has a net moment or is an antiferromagnet in 29 of 41, and gave moments to 30 of 43 that have no magnetic order. Its competing phases and elements may have used any of our builds. Put on one zero, their energies agreed within 0.13 meV per atom in nine of ten, but about one magnetic run in fifty ended in another state."}, "notes": ["The moments are spins alone, and a site's is that within a sphere whose radius is about 0.4 of its atom's shortest bond.", "The values with spin–orbit coupling rest on a further run, with no atom moved and the spins started along c. All the others leave it out.", "Few compounds of Pa have been made, so a missing competing phase is likelier than usual.", "A partly filled 5f shell has several states in r²SCAN, and a calculation can end in one that is up to 0.1 eV per atom above the lowest, with another gap and another ranking of the magnetic orders.", "The moments on protactinium are the spins alone, without the orbital moment, which opposes the spin and is usually as large or larger. The real moments on protactinium, and their order, may be quite different, or they may vanish.", "The fillings of the 5f orbitals in these states weren't compared, so some of the difference between them may not be a coupling of the spins.", "r²SCAN puts the filled 5f levels of protactinium too high and the empty ones too low, so the real gap may be much wider than r²SCAN's.", "With spin–orbit coupling a gap in r²SCAN+rVV10 is usually too narrow, so it needn't be nearer the real one than the gap without."], "caution": "Some of these results are doubtful; see the notes after them.", "values": {"magnetic_order": "antiferromagnetic", "kind_of_order_is_decided_in_this_method": true, "net_moment_μB_per_formula_unit": 0.0, "site_moments_μB": {"Pa": [0.98, -0.98]}, "with_spin_orbit": {"sizes_of_spin_moments_μB": {"Pa": 0.89}}, "without_it_on_the_same_k_points": {"sizes_of_spin_moments_μB": {"Pa": 0.98}}, "list_of_orders": [{"order": "the ground state's order (spins opposed in all of the Pa–Pa pairs at 4.04 Å, all at 5.36 Å and half at 7.50 Å)", "energy_meV_per_magnetic_atom": -60}, {"order": "spins opposed in all of the Pa–Pa pairs at 4.04 Å, half at 5.36 Å and half at 7.50 Å", "energy_meV_per_magnetic_atom": -59}, {"order": "spins opposed in all of the Pa–Pa pairs at 4.04 Å, none at 5.36 Å and half at 7.50 Å", "energy_meV_per_magnetic_atom": -58}, {"order": "parallel spins", "energy_meV_per_magnetic_atom": 0}]}, "structure": {"cell": {"a": 4.141, "b": 14.229, "c": 10.754}, "sites": [["K", "4c", 0, 0.2543, 0.25], ["Cu", "4c", 0, 0.5325, 0.25], ["Pa", "4a", 0, 0, 0], ["Se", "4c", 0, 0.9328, 0.25], ["Se", "8f", 0, 0.3693, 0.5648]], "relaxed_in": "r²SCAN+rVV10", "starting_structure": "a calculated one from the Open Quantum Materials Database"}, "ground_state": {"method": "r²SCAN+rVV10", "program": "dft", "energy_above_hull_meV_per_atom": 0}, "notes_on_the_results": {"notes": ["By their coarse meshes of k-points, the list's energies can be several meV off.", "Spins are opposed in all of the Pa–Pa pairs at 4.14 Å and in all at 5.38 Å. The spins form alternating (112) layers, 3.2 Å apart. The pairs that Se bridges at over 140° are Pa–Se–Pa at 5.38 Å (141°), all opposed.", "This is the lowest state found from ten collinear starts. The list's distances and energies, per Pa, are from rougher runs with fewer k-points, on the structure relaxed from parallel spins. With the two compared states relaxed and with the full k-points, this state lies 89 meV per Pa below parallel spins. The list leaves out further states, from +0.8 up. In the list, the state at 0 is a metal.", "The ground state's band edges weren't searched for again with spin–orbit coupling, so its gap with that may be too wide."]}}